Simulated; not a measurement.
{"formula": "PtGeSe", "space_group": "Pca2_1", "property": "self-trapping of a carrier as a small polaron", "of": {"carrier": "hole"}, "method": {"name": "r²SCAN supercell at one k-point, searched from several distortions in PBEsol, with the carrier's self-interaction avoided by taking its energy from an orbital of the distorted, neutral cell and its forces from a run with a twentieth of it", "program": "VASP 6.6.1, with our DFT code for the permittivities", "known_error": "In 34 cases in oxides and halides, of which only three were free holes, it agreed with measurement on whether a carrier traps itself."}, "notes": ["A starting distortion around a single atom was calculated for Se, Pt and Ge. Much of the valence-band top lies on Pt.", "The values leave out spin–orbit coupling."], "structure": {"cell": {"a": 6.054, "b": 6.111, "c": 6.025}, "sites": [["Pt", "4a", -0.0095, 0.2605, 0], ["Ge", "4a", 0.1177, 0.6253, 0.1212], ["Se", "4a", 0.1166, 0.1368, 0.3886]], "relaxed_in": "r²SCAN", "starting_structure": "a measured one from the Crystallography Open Database"}, "values": {"trapping_energy_eV": 0.0}, "ground_state": {"method": "r²SCAN", "program": "our DFT code", "energy_above_hull_meV_per_atom": 0, "magnetic_order": "none"}, "notes_on_the_results": {"notes": ["The supercell has 48 atoms, and its images lie 10.5 Å apart. In that cell, at one mean-value k-point, away from Γ, VASP relaxed four starting distortions with PBEsol, in which none bound the hole, and then the likeliest of them with r²SCAN. In r²SCAN, at that k-point, the undistorted cell's highest filled orbital is 52% on Se, 29% on Pt and 19% on Ge, counting only what lies within spheres about the atoms.", "No self-trapped hole was found. From the likeliest starting structure it spread too far to count as localised in both functionals, even when the forces that it exerts on the atoms were artificially increased. So the trapping energy is given as 0. A large polaron, wider than the cell, isn't ruled out.", "The remaining notes are on the crystal's structure and ground state.", "At its size, the gap in r²SCAN is typically 20 to 40% too narrow, by our tests, and can be under half the real one."]}, "run_times": {"this_property": ["Our DFT code, r²SCAN DFPT Γ-point phonons, permittivity and Born charges with their ground state (12 atoms, 96 k-points, 8×8×8 k-mesh for the density and further k-points of its own for the field's response): 3.2 min on 16 vCPUs (AMD EPYC)."]}}